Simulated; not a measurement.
{"formula": "Ca2Ni2Si", "space_group": "Immm", "property": "plasma frequency and Fermi velocity", "method": {"name": "r²SCAN", "program": "The DFT code and BoltzTraP2 26.3.1", "known_error": "In our tests on 28 metals, its plasma frequencies missed the measured ones by 13% in the median and were mostly too high, most of all in the magnets Fe and FeSn, at 1.7 and 2.6 times the measured."}, "notes": ["BoltzTraP2 interpolated the bands from 908 irreducible k-points. The sums over the Fermi surface are at 300 K, without spin–orbit coupling. The plasma frequency is Drude's, unscreened. All electrons are taken to have one mean free path λ, which isn't calculated. Correlations that make electrons heavier are left out."], "caution": "Some of these results are doubtful; see the notes after them.", "structure": {"cell": {"a": 3.917, "b": 5.307, "c": 8.968}, "sites": [["Ca", "4i", 0, 0, 0.3105], ["Ni", "4g", 0, 0.2321, 0], ["Si", "2b", 0, 0.5, 0.5]], "relaxed_in": "r²SCAN", "starting_structure": "a calculated one from the Alexandria database"}, "values": {"plasma_frequency_eV": 4.68, "rms_fermi_velocity_1e5_m_per_s": 5.49, "resistivity_times_mean_free_path_1e-16_ohm_m2": 13.8, "lowest_plasma_frequency_eV": 1.49, "highest_plasma_frequency_eV": 7.68, "resistivity_times_mean_free_path_along_best_axis_1e-16_ohm_m2": 5.45, "resistivity_times_mean_free_path_along_worst_axis_1e-16_ohm_m2": 83.7}, "ground_state": {"method": "r²SCAN", "program": "dft", "energy_above_hull_meV_per_atom": 21, "magnetic_order": "none"}, "notes_on_the_results": {"notes": ["The plasma frequency is 7.68 eV along a, 2.11 along b and 1.49 along c, with a root mean square of 4.68. On their own k-mesh, these sums have 0.52 states per eV and atom at the Fermi level.", "The resistivity times λ is 5.45 × 10⁻¹⁶ Ω m² along a, 44.0 along b and 83.7 along c, with a harmonic mean of 13.8.", "Its free electrons move almost only along one direction. Such a metal often opens a gap by a Peierls distortion, which needs a larger cell or less symmetry than the relaxation allows."]}, "run_times": {"this_property": ["r²SCAN single point with band energies, 4 runs (5 atoms, 576 k-points): from 26 s to 29 s (both of those: bands at 320 k-points) on 4 vCPUs (Intel Xeon), summing to 1.9 min.", "r²SCAN single point with band energies (5 atoms, 576 k-points, bands at 908 k-points): 11 s on 16 vCPUs (Intel Xeon).", "BoltzTraP2, band interpolation and Boltzmann transport, 3 runs (5 atoms, 4 bands): from 5 s (130 irreducible k-points) to 6 s (908 irreducible k-points) on 4 vCPUs (AMD EPYC), summing to 16 s.", "Together these used 11 vCPU-minutes."]}}